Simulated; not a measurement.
{"formula": "U2SnS6", "space_group": "C2/m", "property": "effective masses", "method": {"name": "r²SCAN+rVV10 without spin–orbit coupling or phonons, as the bare bands' conductivity masses, averaged over each edge's carriers at 300 K", "program": "The DFT code and BoltzTraP2 26.3.1"}, "notes": ["A carrier's mass is the harmonic mean over directions.", "The distance to the next band is the least at one k-point, among the states within 0.1 eV of the edge.", "The moments are held in their order, which a real crystal may have lost at 300 K. Another order, even of nearly the same energy, can halve or double a heavy mass.", "In reality an actinide's 5f bands are much changed by spin–orbit coupling and by correlation, which are left out, so the figures for any edge that is made of them are only a rough guide.", "The remaining notes are on the crystal's structure and ground state.", "A partly filled 5f shell has several states in r²SCAN, and a calculation can end in one that is up to 0.1 eV per atom above the lowest, with another gap and another ranking of the magnetic orders.", "The ground state's moments on uranium are the spins alone, without the orbital moments that spin–orbit coupling brings. The real moments on uranium, and their order, may be quite different, or they may vanish.", "r²SCAN puts the filled 5f levels of uranium too high and the empty ones too low, so the real gap may be much wider than r²SCAN's.", "With spin–orbit coupling a gap in r²SCAN+rVV10 is usually too narrow, so it needn't be nearer the real one than the gap without.", "r²SCAN+rVV10 can choose the wrong magnetic order, or give one to a crystal that really has none."], "caution": "Some of these results are doubtful; see the notes after them.", "structure": {"cell": {"a": 6.991, "b": 11.689, "c": 7.188, "beta": 116.85}, "sites": [["U", "4g", 0, 0.1696, 0], ["Sn", "2c", 0, 0, 0.5], ["S", "4i", 0.2156, 0, 0.2473], ["S", "8j", 0.2148, 0.176, 0.7827]], "relaxed_in": "r²SCAN+rVV10", "starting_structure": "a calculated one from the Alexandria database"}, "values": {"electron_mass_mₑ": 11, "electron_masses_by_direction_mₑ": {"along b": 7.7, "at 11° from [10−1]": 11, "at 9° from [101]": 21}, "electron_density_of_states_mass_mₑ": 8.9, "effective_density_of_conduction_states_at_300_K_per_cm3": 6.7e+20, "distance_to_the_next_conduction_band_of_its_spin_eV": 0.0, "hole_mass_mₑ": 2.0, "hole_masses_by_direction_mₑ": {"at 7° from the normal to the ab plane": 1.1, "along b": 1.8, "at 7° from a": 15}, "hole_density_of_states_mass_mₑ": 2.5, "effective_density_of_valence_states_at_300_K_per_cm3": 9.9e+19, "distance_to_the_next_valence_band_of_its_spin_eV": 0.06}, "ground_state": {"method": "r²SCAN+rVV10", "program": "dft", "energy_above_hull_meV_per_atom": 152, "magnetic_order": "antiferromagnetic", "kind_of_order_is_decided_in_this_method": false}, "notes_on_the_results": {"notes": ["HSE06 puts a band edge in another valley, so the masses may differ from these.", "The magnetic cell is twice as large as the crystal's primitive cell. That folds the bands, so the next band can be the same one, brought from another wavevector.", "The remaining notes are on the crystal's structure and ground state.", "Its orders lie further apart than couplings of spins could put them, mostly by their fillings of the 5f orbitals, so the order is in doubt."], "on_the_method": {"known_error": "We have no test on magnets or on bands as narrow as its electrons', whose masses depend strongly on the functional, and whose real carriers often hop as small polarons."}}, "run_times": {"this_property": ["r²SCAN+rVV10 single point with band energies, 6 runs (18 atoms, 196 k-points, spin-polarised): from 32 s (bands at 42 k-points) to 2.7 min (bands at 320 k-points) on 16 vCPUs, summing to 10 min.", "BoltzTraP2, band interpolation and Boltzmann transport (18 atoms, 22 bands, 548 irreducible k-points): 24 s on 4 vCPUs (Intel Xeon).", "Together these used 2.7 vCPU-hours."]}}